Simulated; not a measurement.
{"formula": "GeSb4Se4", "space_group": "P-3m1", "property": "optical response and colour of a metal", "method": {"name": "r²SCAN+rVV10", "program": "dft", "known_error": "In our tests on 21 metals, its reflectance near 633 nm missed the measured one by 4 percentage points in the median, but by 19 to 28 in copper, TiN and AuAl₂, and in an earlier test by 38 in VN."}, "notes": ["The spectrum is that of independent particles, without local fields or spin–orbit coupling. The free electrons' damping isn't calculated, but taken as 0.1 eV. The transitions between bands are smeared by 0.1 eV, and their lifetimes, which would smooth peaks and dips, are left out.", "A reflectance is a flat surface's at normal incidence, and the colour is that of its mirror reflection in daylight. They and ε are means over polarisations. The film is free-standing and has that mean ε, and the sunlight is AM1.5G. The sphere is far smaller than the wavelength, and a value for a range is a mean over photon energy.", "Local fields would change ε most for light polarised perpendicular to its layers.", "The remaining notes are on the crystal's structure and ground state.", "The ground state's two gaps alone don't show whether spin–orbit coupling has inverted the bands."], "caution": "Some of these results are doubtful; see the notes after them.", "values": {"unscreened_plasma_energy_of_free_electrons_eV": null, "polarisation_of_plasmon_and_onset": "none, as they are those of the mean ε", "lowest_plasmon_eV": null, "interband_onset_eV": null, "reflectance_percent": {"450 nm": 61, "550 nm": 63, "633 nm": 60, "650 nm": 60}, "permittivity_at_633_nm": {"ε1": 21, "ε2": 39}, "interband_ε2": {"0.5 eV": 15, "0.75 eV": 16, "1 eV": 18, "1.25 eV": 18, "1.5 eV": 23, "2 eV": 40, "3 eV": 25, "5 eV": 5.0}, "colour_CIELAB": {"L*": 83, "a*": -2, "b*": 1, "C*": 2}, "sunlight_absorbed_by_an_opaque_piece_percent": 43, "daylight_through_a_10_nm_film_percent": 10, "width_of_hyperbolic_range_eV": 0.0, "absorption_of_a_small_sphere_in_water_um2_per_um3": {"400 to 700 nm": 7.8, "700 to 1350 nm": 1.9}, "mean_interband_ε2_from_800_to_2500_nm": 18}, "structure": {"cell": {"a": 4.074, "c": 17.023}, "sites": [["Ge", "1a", 0, 0, 0], ["Sb", "2d", "1/3", "2/3", 0.2009], ["Sb", "2d", "1/3", "2/3", 0.5474], ["Se", "2c", 0, 0, 0.2906], ["Se", "2d", "1/3", "2/3", 0.9084]], "relaxed_in": "r²SCAN+rVV10", "starting_structure": "a calculated one, made by putting other elements into a structure from the Materials Project or the Crystallography Open Database and relaxing it with the learned potential PET-OMat"}, "ground_state": {"method": "r²SCAN+rVV10", "program": "dft", "energy_above_hull_meV_per_atom": 36, "magnetic_order": "none"}, "notes_on_the_results": {"notes": ["In this method it is a semimetal, whose few free carriers depend on how the Fermi level is smeared. Their plasma energy comes out about 0.5 eV (0.6 across c and 0.4 along c), which is too rough to count as a value, and the plasmon gets none either.", "Up to 8 eV, the mean ε₂ of the transitions between bands has a local peak of 41 at 2.2 eV. It is already over 1 at 0.3 eV, the lowest energy that is looked at, so no onset is given.", "At 633 nm, depending on the polarisation, it reflects 61% across c and 58% along c, a contrast of 3 points.", "The absorption of a small sphere of it in water has no strong, clear peak between 0.5 and 5 eV, but rises to 97 μm² per μm³ by 5 eV. The sphere's plasmon needs ε₁ near −3.5 and a small ε₂.", "From 7.22 eV to 8 eV, the highest that is looked at, ε₁ is negative for one polarisation and positive for another, and that is the widest of several such stretches. But to count as hyperbolic it has to be larger in size than ε₂ in both, and no such range is 0.05 eV wide. Within that stretch it comes nearest at 7.52 eV, where ε is −0.23 + 3.1i across c and 0.21 + 3.1i along c.", "The remaining notes are on the crystal's structure and ground state.", "The ground state's bands, in r²SCAN+rVV10, touch or overlap only slightly, and that functional can close a real gap."]}, "run_times": {"this_property": ["r²SCAN+rVV10 single point with independent-particle optics (9 atoms, 162 k-points, 68 empty bands): 33 min on 4 vCPUs (AMD EPYC)."]}}